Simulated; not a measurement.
{"formula": "NaTl(BF4)2", "space_group": "P-3", "property": "orbital make-up of the electronic states", "method": {"name": "r²SCAN, with Löwdin's projections of the states", "program": "our DFT code", "known_error": "In our tests on 61 crystals, our DFT code and VASP agreed within 0.05 eV on a centre and 1 point on a share nine times in ten, but another choice of orbitals often changes a share by 10 to 60% of itself, and typically moves a centre by 0.1 eV, or by 0.3 for an early metal's d and 0.7 for a metal's p."}, "notes": ["Our DFT code projects the states on free atoms' orbitals, made orthogonal by Löwdin's method, and our own script averages over energy, so counts and shares are approximate.", "A shell's centre is the mean energy of the middle 80% of its filled states, over all its element's atoms, and its marks are the means around their 10% and 90% points. Its count includes its share of the bonds, so a formally empty shell has one too.", "What a shell has below the lowest energy that is counted, as in the 2s bands of N, O and F, is left out, so its count can be short.", "Energies are from the valence-band top, and states are counted down to −12 eV, or −17 for Tl 6s. A shell may have gaps between its marks, so its centre is a mean and needn't be a level. Weight in a distant band can pull a mark far out, and the centre too.", "The shares of the highest filled and the lowest empty state are means over any states that are degenerate with them. Those within 0.3 eV can differ, since a flatter band nearby can outweigh that state.", "The rest of the states lies in shells that aren't named, such as most elements' outer s, or in no orbital, as between the atoms. Most metals' empty p shells aren't projected on, so their neighbours' counts and shares take in part of that weight.", "These states are calculated without spin–orbit coupling, which would split Tl 6p.", "The remaining notes are on the crystal's structure and ground state.", "Without spin–orbit coupling, the gap in r²SCAN of a halide of Tl or Pb is typically about 10% too narrow.", "With spin–orbit coupling a gap in r²SCAN is usually too narrow, so it needn't be nearer the real one than the gap without."], "values": {"filled_shells": {"Tl 6s": {"electrons_per_atom": 1.9, "centre_eV": -0.91, "lower_mark_eV": -3.6, "upper_mark_eV": 0.0}, "Tl 6p": {"electrons_per_atom": 0.3, "centre_eV": -2.91, "lower_mark_eV": -5.6, "upper_mark_eV": -1.9}, "B 2p": {"electrons_per_atom": 0.8, "centre_eV": -5.17, "lower_mark_eV": -5.4, "upper_mark_eV": -4.6}, "F 2p": {"electrons_per_atom": 5.5, "centre_eV": -2.94, "lower_mark_eV": -5.7, "upper_mark_eV": -1.3}}, "shares_within_0.3_eV_of_the_valence_band_top_percent": {"Tl 6s": 69, "F 2p": 30, "the rest": 1}, "shares_within_0.3_eV_of_the_conduction_band_bottom_percent": {"Tl 6p": 84, "F 2p": 4, "B 2p": 1, "the rest": 11}, "shares_of_the_highest_filled_state_percent": {"Tl 6s": 70, "F 2p": 29, "the rest": 1}, "shares_of_the_lowest_empty_state_percent": {"Tl 6p": 73, "B 2p": 2, "F 2p": 1, "the rest": 24}}, "structure": {"cell": {"a": 5.101, "c": 7.927}, "sites": [["Na", "1a", 0, 0, 0], ["Tl", "1b", 0, 0, 0.5], ["B", "2d", "1/3", "2/3", 0.2411], ["F", "2d", "1/3", "2/3", 0.4189], ["F", "6g", 0.1089, 0.3824, 0.1839]], "relaxed_in": "r²SCAN", "starting_structure": "a calculated one from the Alexandria database"}, "ground_state": {"method": "r²SCAN", "program": "our DFT code", "energy_above_hull_meV_per_atom": 7, "magnetic_order": "none"}, "run_times": {"this_property": ["Our DFT code, r²SCAN single point with density of states (12 atoms, 144 k-points, 1,183-point k-mesh for the density of states): 12 s on 16 vCPUs (Intel Xeon)."]}}